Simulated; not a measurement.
{"formula": "Rb2MgZr2Se6", "space_group": "C2/m", "property": "relaxed structure and formation energy", "method": {"name": "r²SCAN+rVV10", "program": "dft"}, "notes": ["A learned potential took the relaxation's first steps, and DFT finished it. No distortion of lower symmetry was looked for, except any that an order of spins or orbitals brings, so the crystal may be unstable against one.", "The hull is built from a list of measured and predicted phases of these elements, in the same method. Most of those were relaxed by a learned potential and then loosely by DFT, which in a few left the potential's cell as it was.", "In our tests the cohesive energies of 22 transition metals missed by 0.4 eV per atom on average, and a compound carries its elements' errors in proportion.", "A label such as Se1 counts that element's sites, in the structure's order.", "The formation energy is relative to bcc Rb, hcp Mg, ω-Zr (lower in r²SCAN+rVV10 than its usual form) and trigonal Se.", "Our list of phases has no other structure of this formula, so none was compared.", "The gap in r²SCAN+rVV10 is typically 20 to 30% too narrow, by our tests."], "structure": {"cell": {"a": 6.765, "b": 11.709, "c": 8.36, "beta": 105.35}, "sites": [["Rb", "4g", 0, 0.1649, 0], ["Mg", "2c", 0, 0, 0.5], ["Zr", "4h", 0, 0.3331, 0.5], ["Se", "4i", 0.2807, 0, 0.311], ["Se", "8j", 0.2316, 0.1686, 0.6879]], "relaxed_in": "r²SCAN+rVV10", "before_relaxation": {"source": "a calculated one from the Alexandria database", "space_group": "C2/m", "cell": {"a": 6.828, "b": 11.85, "c": 8.501, "beta": 105.34}, "sites": [["Rb", "4g", 0, 0.1649, 0], ["Mg", "2c", 0, 0, 0.5], ["Zr", "4h", 0, 0.3331, 0.5], ["Se", "4i", 0.2805, 0, 0.3134], ["Se", "8j", 0.2317, 0.1693, 0.6864]]}}, "values": {"formation_energy_eV_per_atom": -1.583, "energy_above_hull_meV_per_atom": 0, "cohesive_energy_eV_per_atom": 4.46, "band_gap_eV": 1.46, "gap_is_direct": false, "least_direct_gap_eV": 1.91, "density_g_per_cm3": 4.43, "volume_Å3_per_atom": 29.03, "magnetic_order": "none", "dimensions_of_bonding": 3, "is_polar": false, "nearest_neighbours_Å": {"Zr–Se": 2.7, "Mg–Se": 2.74, "Rb–Se": 3.38}, "neighbours": {"Rb": "6 Se (4 at 3.38 and 2 at 3.39 Å)", "Mg": "6 Se (4 at 2.74 and 2 at 2.77 Å) [MgSe₆ octahedron]", "Zr": "6 Se (4 at 2.70 and 2 at 2.71 Å) [ZrSe₆ octahedron]", "Se1": "2 Zr at 2.70 Å, 1 Mg at 2.77 Å and 2 Rb at 3.39 Å", "Se2": "2 Zr at 2.70 and 2.71 Å, 1 Mg at 2.74 Å and 2 Rb at 3.38 Å"}, "shortest_distances_of_other_pairs_Å": {"Rb–Rb": 3.86, "Mg–Zr": 3.9, "Zr–Zr": 3.9}, "lowest_mixture_of_other_formulas": [{"formula": "Rb2ZrSe3", "space_group": "Cmcm", "share_of_atoms": 0.545, "formation_energy_eV_per_atom": -1.586, "structure_is_by_analogy": true}, {"formula": "ZrSe2", "space_group": "P-3m1", "share_of_atoms": 0.273, "formation_energy_eV_per_atom": -1.57, "structure_is_from": "the Materials Project"}, {"formula": "MgSe", "space_group": "Fm-3m", "share_of_atoms": 0.182, "formation_energy_eV_per_atom": -1.473, "structure_is_from": "the Materials Project"}], "energy_above_that_mixture_meV_per_atom": -22}, "notes_on_the_results": {"notes": ["Through its 6 Se, Mg shares edges with 6 Zr. Through its 6 Se, Zr shares edges with 3 Mg and 3 Zr. That count leaves out Rb.", "The relaxed crystal is itself among the listed phases, one from Alexandria.", "No moments survive from a start with parallel spins.", "The band gap is indirect, from Γ to the zone-boundary point k = (0, 1, 0). The least direct gap lies at Γ. Here k is in the reciprocal axes of the conventional cell."], "on_the_method": {"known_error": "On compounds with a large volume per atom in our tests, it missed measured formation enthalpies by 0.06 eV per atom and volumes by 1.7% on average. Its competing phases and elements may have used any of our builds. Put on one zero, their energies agreed within 0.13 meV per atom in nine of ten, but about one magnetic run in fifty ended in another state."}}, "run_times": {"relaxation_and_ground_state": ["The learned potential PET-MAD, first guess at the structure, which DFT may not use (11 atoms): 11 s on 4 vCPUs (AMD EPYC).", "r²SCAN+rVV10 single point (11 atoms, 30 k-points, spin-polarised): 36 s on 4 vCPUs (Intel Xeon).", "r²SCAN+rVV10 single point (11 atoms, 135 k-points): 9 s on 16 vCPUs (Intel Xeon).", "r²SCAN+rVV10 relaxation (11 atoms, 30 k-points, 5 steps): 13 s on 16 vCPUs (Intel Xeon).", "r²SCAN+rVV10 single point with band energies, 2 runs (11 atoms, 30 k-points): 7 s (bands at 36 k-points) and 10 s (bands at 77 k-points) on 16 vCPUs (Intel Xeon).", "Together these used 14 vCPU-minutes."]}}